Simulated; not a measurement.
{"formula": "SrRh2GaSn", "space_group": "P4/nmm", "property": "optical response and colour of a metal", "method": {"name": "r²SCAN", "program": "dft", "known_error": "In our tests on 21 metals, its reflectance near 633 nm missed the measured one by 4 percentage points in the median, but by 19 to 28 in copper, TiN and AuAl₂, and in an earlier test by 38 in VN."}, "notes": ["The spectrum is that of independent particles, without local fields or spin–orbit coupling. The free electrons' damping isn't calculated, but taken as 0.1 eV. The transitions between bands are smeared by 0.1 eV, and their lifetimes, which would smooth peaks and dips, are left out.", "A reflectance is a flat surface's at normal incidence, and the colour is that of its mirror reflection in daylight. They and ε are means over polarisations. The film is free-standing and has that mean ε, and the sunlight is AM1.5G. The sphere is far smaller than the wavelength, and a value for a range is a mean over photon energy.", "The lowest plasmon is taken as the first energy at which ε₁ rises through zero with an ε₂ under 2, or under 5 if that zero is sharp. The strongest peak of energy loss can lie far higher. Over 8 eV ε₁ often grazes zero, so the plasmon can be many eV wide, and another zero could have counted. Its energy hasn't been tested against measurement."], "values": {"unscreened_plasma_energy_of_free_electrons_eV": 3.77, "least_unscreened_plasma_energy_over_polarisations_eV": 3.07, "polarisation_of_plasmon_and_onset": "across c", "lowest_plasmon_eV": 12.56, "interband_onset_eV": null, "reflectance_percent": {"450 nm": 55, "550 nm": 53, "633 nm": 57, "650 nm": 58}, "permittivity_at_633_nm": {"ε1": -4.8, "ε2": 16}, "interband_ε2": {"0.5 eV": 73, "0.75 eV": 47, "1 eV": 32, "1.25 eV": 27, "1.5 eV": 23, "2 eV": 16, "3 eV": 8.2, "5 eV": 4.2}, "plasmonic_quality_−ε1/ε2_at_633_nm": 0.29, "colour_CIELAB": {"L*": 79, "a*": 3, "b*": 0, "C*": 3}, "sunlight_absorbed_by_an_opaque_piece_percent": 39, "daylight_through_a_10_nm_film_percent": 30, "width_of_hyperbolic_range_eV": 0.0, "absorption_of_a_small_sphere_in_water_um2_per_um3": {"400 to 700 nm": 22, "700 to 1350 nm": 5.8}, "mean_interband_ε2_from_800_to_2500_nm": 38}, "structure": {"origin_choice": 2, "cell": {"a": 4.47, "c": 10.32}, "sites": [["Sr", "2c", 0.25, 0.25, 0.2534], ["Rh", "2a", 0.75, 0.25, 0], ["Rh", "2c", 0.25, 0.25, 0.6066], ["Ga", "2b", 0.75, 0.25, 0.5], ["Sn", "2c", 0.25, 0.25, 0.8652]], "relaxed_in": "r²SCAN", "starting_structure": "a calculated one from the Open Quantum Materials Database"}, "ground_state": {"method": "r²SCAN", "program": "dft", "energy_above_hull_meV_per_atom": 19, "magnetic_order": "none"}, "notes_on_the_results": {"notes": ["The free electrons' plasma energy is 3.77 eV (4.1 across c and 3.1 along c). The plasmon is given for light polarised across c, where the crystal conducts best. That polarisation's ε₁ first rises through zero at 4.70 eV, but with an ε₂ of 4.1 that is too damped to count as a plasmon. With such a loss a zero counts only if its width is under a fifth of its energy, and this one's width is more than that energy. The lowest zero that is sharp, or has little loss, is the plasmon at 12.56 eV.", "Up to 8 eV, the mean ε₂ of the transitions between bands has a local peak of 72 at 0.5 eV. For light polarised across c, the ε₂ of the transitions between bands is already over 1 at 0.3 eV, the lowest energy that is looked at, so no onset is given. A clear window, in which it stays under 1 just above the plasmon, is looked for only where the plasmon lies under 5 eV.", "The absorption of a small sphere of it in water has no strong, clear peak between 0.5 and 5 eV, but rises to 76 μm² per μm³ by 5 eV. The sphere's plasmon needs ε₁ near −3.5 and a small ε₂.", "From 3.44 eV to 4.58 eV, ε₁ is negative for one polarisation and positive for another, and that is the widest of several such stretches. But to count as hyperbolic it has to be larger in size than ε₂ in both, and no such range is 0.05 eV wide. Within that stretch it comes nearest at 4.13 eV, where ε is −0.83 + 4.2i across c and 1.2 + 5.7i along c."]}, "run_times": {"this_property": ["r²SCAN single point with independent-particle optics (10 atoms, 294 k-points, 147-point k-mesh for the optics, 166 bands, k·p interpolation between the k-points): 2.1 min on 4 vCPUs (AMD EPYC)."]}}